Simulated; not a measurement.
{"formula": "AgC2O2", "space_group": "P2_1/c", "property": "dielectric response", "method": {"name": "r²SCAN perturbation theory for the field, and r²SCAN+rVV10 finite displacements for the vibrations, at 0 K", "program": "dft", "known_error": "In our tests against measurements, in r²SCAN, electronic permittivities under 5, in transition metals' compounds, were typically 10% off (4 crystals), and static ones under 20 were 4% off (85, mostly measured at room temperature)."}, "notes": ["The indices and the reflectance, at normal incidence, hold well below the gap and above the vibrations, and the polarisability is by Clausius and Mossotti's relation. A single permittivity is a mean over directions, and the single index and the reflectance follow from the mean electronic permittivity. The principal indices are listed lowest first, and the birefringence is their spread.", "Tensors have x along a and y in the plane of a and b, and a Born tensor is that of the atom at its site's listed position, with a row for each direction of the field. An element's sites are numbered in the structure's order.", "The listed frequencies are harmonic, at Γ and transverse, with each degenerate set given once. Stability away from Γ wasn't calculated.", "The remaining notes are on the crystal's structure and ground state.", "r²SCAN+rVV10 puts Cu's and Ag's filled d levels too high, so such a compound's gap is typically 0.8 to 1.5 eV too narrow, and can close."], "caution": "The crystal's structure or ground state is in some doubt; see the notes after the results.", "structure": {"cell": {"a": 3.283, "b": 6.534, "c": 11.193, "beta": 79.29}, "sites": [["Ag", "4e", 0.387, 0.0198, 0.3356], ["C", "4e", 0.0158, 0.5457, 0.5875], ["C", "4e", 0.1143, 0.1426, 0.0172], ["O", "4e", 0.0271, 0.6148, 0.6916], ["O", "4e", 0.2539, 0.1824, 0.53]], "relaxed_in": "r²SCAN+rVV10", "starting_structure": "a calculated one from the Materials Cloud three-dimensional crystals database, as copied in the data set Massive Atomic Diversity"}, "values": {"static_permittivity": 9.61, "electronic_permittivity": 4.25, "ionic_permittivity": 5.36, "refractive_index": 2.06, "principal_refractive_indices": [1.84, 2.133, 2.194], "birefringence": 0.354, "reflectance_below_the_gap": 0.12, "electronic_polarisability_Å3_per_formula_unit": 7.32, "static_permittivity_tensor": [[10.0, 0, -0.76], [0, 10.9, 0], [-0.76, 0, 7.87]], "electronic_permittivity_tensor": [[3.54, 0, 0.45], [0, 4.55, 0], [0.45, 0, 4.66]], "born_charges_e": [{"site": "Ag", "mean": 1.45, "tensor": [[1.31, -0.16, 0.1], [-0.12, 1.47, 0.04], [0.12, 0.24, 1.57]]}, {"site": "C1", "mean": 0.93, "tensor": [[0.09, 0.74, 0.66], [0.62, -0.56, 1.03], [0.6, 1.46, 3.26]]}, {"site": "C2", "mean": 1.04, "tensor": [[0.84, 1.31, -0.14], [1.34, 3.2, 0.63], [-0.05, 0.87, -0.91]]}, {"site": "O1", "mean": -1.69, "tensor": [[-1.02, -0.25, -0.58], [-0.02, -1.02, -0.49], [-0.47, -0.8, -3.02]]}, {"site": "O2", "mean": -1.74, "tensor": [[-1.23, 0.95, -0.04], [0.93, -3.09, 0.24], [-0.2, 0.43, -0.9]]}], "infrared_active_frequencies_cm-1": [37, 39, 50, 72, 80, 137, 138, 148, 154, 180, 186, 249, 251, 346, 364, 396, 406, 780, 780, 1084, 1086, 1111, 1113, 1481, 1515, 1526, 1571], "permittivity_that_each_adds": [0.18, 0.1, 0.0, 1.7, 0.89, 0.19, 0.6, 0.14, 0.08, 0.01, 0.49, 0.3, 0.03, 0.02, 0.05, 0.02, 0.02, 0.0, 0.0, 0.0, 0.0, 0.01, 0.0, 0.25, 0.22, 0.03, 0.0], "other_optical_frequencies_cm-1": [35, 39, 62, 64, 82, 91, 110, 112, 124, 150, 162, 194, 333, 352, 638, 638, 645, 646, 654, 655, 738, 739, 849, 849, 1114, 1115, 1607, 1631, 1809, 1810], "highest_polar_longitudinal_frequency_cm-1": 1622}, "ground_state": {"method": "r²SCAN+rVV10", "program": "dft", "energy_above_hull_meV_per_atom": 432, "magnetic_order": "none"}, "notes_on_the_results": {"notes": ["Of the 5.36 that the ions add to the mean permittivity, 1.70 comes from the vibration at 72 cm⁻¹ (kinetic energy 39% O, 32% Ag and 30% C), 0.89 from that at 80 cm⁻¹ (83% Ag and 12% O) and 0.60 from that at 138 cm⁻¹ (50% O, 33% Ag and 17% C). The lowest vibration that adds 0.1 or more is at 37 cm⁻¹ (67% Ag, 21% O and 12% C), and adds 0.18. The polar vibrations' mean frequency, weighted by what each adds and taken over inverse squares, is 85 cm⁻¹.", "The lowest optical vibration's kinetic energy is 86% Ag and 12% O, and the highest one's 78% C and 22% O.", "The structure's symmetry forbids piezoelectricity.", "The remaining notes are on the crystal's structure and ground state.", "The crystal's relaxation moved far from the starting structure.", "The crystal's strongest bonds, judged by their lengths, formed layers before its relaxation, and now form a three-dimensional network.", "Another structure of this formula, one from the Materials Project in space group C2/c, lies 8 meV per atom below the crystal."]}, "run_times": {"this_property": ["r²SCAN+rVV10 finite-difference Γ-point phonons with their ground state (20 atoms, 56 k-points): 85 s on 16 vCPUs (AMD EPYC).", "r²SCAN DFPT permittivity and Born charges with their ground state (20 atoms, 56 k-points, further k-points of its own for the field's response): 47 s on 16 vCPUs (AMD EPYC).", "Together these used 35 vCPU-minutes."]}}